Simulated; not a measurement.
{"formula": "NaCoScCl6", "space_group": "P-31c", "property": "Bader charges", "method": {"name": "r²SCAN+U (U = 2.3 eV on Co), with Bader's analysis of the density", "program": "our DFT code", "known_error": "In our tests on over 100 crystals, our DFT code's and VASP's mean charges of an element differed by 0.01 e in the median, and by about 0.3 e at most, in perchlorates, where our DFT code's match a calculation with all the electrons."}, "notes": ["A Bader charge is not an oxidation state: in a salt it's usually smaller, and in an alloy it also counts how the atoms share the space.", "Our own script averages the atoms' charges, and gives any maximum of the density on a bond between two like atoms of a non-metal or metalloid to those atoms.", "The remaining notes are on the crystal's structure and ground state.", "In our tests on five chlorides and bromides, the gap in r²SCAN with a U was up to 1.5 eV too narrow.", "r²SCAN+U can choose the wrong magnetic order, or give one to a crystal that really has none."], "caution": "The crystal's structure or ground state is in some doubt; see the notes after the results.", "structure": {"cell": {"a": 6.366, "c": 12.25}, "sites": [["Na", "2b", 0, 0, 0], ["Co", "2c", "1/3", "2/3", 0.25], ["Sc", "2d", "2/3", "1/3", 0.25], ["Cl", "12i", 0.0038, 0.3593, 0.1364]], "relaxed_in": "r²SCAN+U (U = 2.3 eV on Co)", "starting_structure": "a calculated one from the Alexandria database"}, "values": {"mean_charges_e": {"Na": 0.9, "Co": 1.29, "Sc": 2.03, "Cl": -0.7}, "mean_basin_volumes_Å3": {"Na": 9.7, "Co": 10.6, "Sc": 9.6, "Cl": 30.7}}, "ground_state": {"method": "r²SCAN+U", "program": "our DFT code", "energy_above_hull_meV_per_atom": 3, "magnetic_order": "ferromagnetic", "kind_of_order_is_decided_in_this_method": false}, "notes_on_the_results": {"notes": ["The remaining notes are on the crystal's structure and ground state.", "The magnetic order is undecided, since the lowest states are too close to rank with confidence."]}, "run_times": {"this_property": ["Our DFT code, r²SCAN+U single point with Bader charges (18 atoms, 108 k-points, spin-polarised): 34 s on 16 vCPUs (Intel Xeon)."]}}